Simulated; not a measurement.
{"series": "H on C's site in different crystals, at a charge of 0, as a scatterer of heat", "what_changes": "the host, in order of its own conductivity", "about": "These values are gathered from the members' own records, and the series may have further members that aren't given here. A pair of members is compared in the methods that have both. The methods disagree on it if two put it in opposite orders, each by more than any stated margin, and it's otherwise too close to tell if one is within that margin. Signs are counted likewise. A percentage is null where the mean size is within the margin. Agreement between methods doesn't show that they're right.", "quantities": [{"quantity": "the thermal resistivity that 1e20 defects per cm³ add at 300 K, in m K/kW", "methods_and_checks": ["Each value is from VASP's force constants in that method, our T-matrix for one defect, and phono3py's Boltzmann equation, with our own sum over the three lowest branches. HSE06 and PBEsol take part of their force constants from r²SCAN, so the three aren't independent. Scattering by free carriers is left out, and for dopants that give them the measured added resistivity is typically four times r²SCAN's. For other impurities r²SCAN's is typically off by a factor of 1.6, either way. Both missed our pass mark of 1.5. Defects nearly always lower the conductivity, so the tally of signs says little here."], "members": [{"member": "3C-SiC", "note": "In r²SCAN the guest has moved 0.9 Å off the site of the C that it replaces, so it isn't a plain substitution.", "r²SCAN": 3.99, "HSE06": 4.29, "PBEsol": 4.24}, {"member": "diamond", "note": "In r²SCAN the guest has moved 0.6 Å off the site of the C that it replaces, so it isn't a plain substitution.", "r²SCAN": 1.09, "HSE06": 1.01, "PBEsol": 1.58}], "agreement": {"all methods": {"on_each_member's_sign": {"agree": 2, "disagree": 0}, "on_each_pair's_order": {"agree": 1, "disagree": 0}}, "HSE06 against r²SCAN": {"on_each_member's_sign": {"agree": 2, "disagree": 0}, "on_each_pair's_order": {"agree": 1, "disagree": 0}, "mean_difference": 0.11, "mean_absolute_difference_as_percent_of_the_mean_size": 7.5, "mean_absolute_difference_in_changes_between_members_as_percent_of_their_mean_size": 13.1}, "PBEsol against r²SCAN": {"on_each_member's_sign": {"agree": 2, "disagree": 0}, "on_each_pair's_order": {"agree": 1, "disagree": 0}, "mean_difference": 0.37, "mean_absolute_difference_as_percent_of_the_mean_size": 14.6, "mean_absolute_difference_in_changes_between_members_as_percent_of_their_mean_size": 8.3}}}, {"quantity": "the fall in the conductivity, as a mean over directions, at 300 K with 1e20 defects per cm³, in per cent", "methods_and_checks": ["Each value is from VASP's force constants in that method, our T-matrix for one defect, and phono3py's Boltzmann equation, with our own sum over the three lowest branches. HSE06 and PBEsol take part of their force constants from r²SCAN, so the three aren't independent. Scattering by free carriers is left out, and for dopants that give them the measured added resistivity is typically four times r²SCAN's. For other impurities r²SCAN's is typically off by a factor of 1.6, either way. Both missed our pass mark of 1.5. Defects nearly always lower the conductivity, so the tally of signs says little here."], "members": [{"member": "3C-SiC", "note": "In r²SCAN the guest has moved 0.9 Å off the site of the C that it replaces, so it isn't a plain substitution.", "r²SCAN": 65.5, "HSE06": 68.9, "PBEsol": 66.2}, {"member": "diamond", "note": "In r²SCAN the guest has moved 0.6 Å off the site of the C that it replaces, so it isn't a plain substitution.", "r²SCAN": 71.0, "HSE06": 71.7, "PBEsol": 77.8}], "agreement": {"margin": 1.0, "all methods": {"on_each_member's_sign": {"agree": 2, "disagree": 0}, "on_each_pair's_order": {"agree": 1, "disagree": 0}}, "HSE06 against r²SCAN": {"on_each_member's_sign": {"agree": 2, "disagree": 0}, "on_each_pair's_order": {"agree": 1, "disagree": 0}, "mean_difference": 2.05, "mean_absolute_difference_as_percent_of_the_mean_size": 3.0, "mean_absolute_difference_in_changes_between_members_as_percent_of_their_mean_size": 49.1}, "PBEsol against r²SCAN": {"on_each_member's_sign": {"agree": 2, "disagree": 0}, "on_each_pair's_order": {"agree": 1, "disagree": 0}, "mean_difference": 3.75, "mean_absolute_difference_as_percent_of_the_mean_size": 5.5, "mean_absolute_difference_in_changes_between_members_as_percent_of_their_mean_size": 110.9}}}, {"quantity": "the guest's mean stiffness against being moved alone, as a change in per cent from that of the atom that it replaces", "methods_and_checks": ["Each value is from VASP's force constants in that method, our T-matrix for one defect, and phono3py's Boltzmann equation, with our own sum over the three lowest branches. HSE06 and PBEsol take part of their force constants from r²SCAN, so the three aren't independent. Scattering by free carriers is left out, and for dopants that give them the measured added resistivity is typically four times r²SCAN's. For other impurities r²SCAN's is typically off by a factor of 1.6, either way. Both missed our pass mark of 1.5."], "members": [{"member": "3C-SiC", "note": "In r²SCAN the guest has moved 0.9 Å off the site of the C that it replaces, so it isn't a plain substitution.", "r²SCAN": -83.0, "HSE06": -84.0, "PBEsol": -83.0}, {"member": "diamond", "note": "In r²SCAN the guest has moved 0.6 Å off the site of the C that it replaces, so it isn't a plain substitution.", "r²SCAN": -68.0, "HSE06": -69.0, "PBEsol": -67.0}], "agreement": {"margin": 2.0, "all methods": {"on_each_member's_sign": {"agree": 2, "disagree": 0}, "on_each_pair's_order": {"agree": 1, "disagree": 0}}, "HSE06 against r²SCAN": {"on_each_member's_sign": {"agree": 2, "disagree": 0}, "on_each_pair's_order": {"agree": 1, "disagree": 0}, "mean_difference": -1.0, "mean_absolute_difference_as_percent_of_the_mean_size": 1.3, "mean_absolute_difference_in_changes_between_members_as_percent_of_their_mean_size": 0.0}, "PBEsol against r²SCAN": {"on_each_member's_sign": {"agree": 2, "disagree": 0}, "on_each_pair's_order": {"agree": 1, "disagree": 0}, "mean_difference": 0.5, "mean_absolute_difference_as_percent_of_the_mean_size": 0.7, "mean_absolute_difference_in_changes_between_members_as_percent_of_their_mean_size": 6.7}}}]}